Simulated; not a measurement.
{"material": "amorphous SiO₂/largely crystalline HfO₂ with an oxide layer of 75% Tl and 25% Lu", "family": "dipole layers between amorphous silica and largely crystalline hafnia", "design": {"dopant": "Tl", "codopant": "Lu", "share": 25}, "added_cations_1e14_per_cm2": {"Lu": 1.81, "Tl": 5.44}, "method": "Learned potentials made this structure. NEP89 quenched the two films, and PET-MAD relaxed them, and then, with every mass set to 25 u, melted the middle of the stack at 5000 K, held it at 3200 K for 4.5 ps, cooled it to 1400 K in 9 ps and then to 100 K, and relaxed it. r²SCAN at 500 eV (PAW, Γ point, dipole correction) then relaxed it for up to 12 steps, towards 0.12 eV/Å. Atoms tagged 0 stayed where the potentials put them, and those tagged 2 moved as one body. The undoped stacks' and crystalline oxides' values were calculated beforehand in the DFT code, with the same PAW files. A threshold shift is the vacuum step of a blank, which is the same stack with a layer of HfO₂, less this stack's.", "check_against_measurements": "This method missed its check: for six elements, differences between mean shifts were 0.32 V off, where 0.25 was allowed and predicting no change gives 0.44. That supports a large change's direction, and not its size. The other quantities are unchecked. No measured shift was compared for Lu. No measured shift was compared for Tl.", "limits": "There is no silicon channel, gate metal or fixed charge, and the layer was put at the interface by hand. The potentials have no explicit long-range electrostatics. PET-MAD's energies favour large dipoles more than r²SCAN's do, so it probably exaggerates differences between layers. The slab's free faces can set its gap. The melt's height is fixed by an assumed volume for each oxide, which the added thickness mostly repeats.", "note": "This is one small glass. Its step scatters from glass to glass by 0.6 to 1.2 V, depending on the layer, so only the mean of many is a prediction. A state's shares are as the DFT code divides it among the atoms, and another division would give other shares.", "zero_of_the_shifts": "The blank only adds HfO₂ to HfO₂, which should shift nothing, yet its vacuum step lies 0.26 ± 0.05 V from that of the stack with no layer, for an unknown cause. So the zero of these shifts is unsure by about that much, and those from the blank were mostly more negative than the measured ones.", "threshold_shift_of_all_cells_V": {"mean": -0.872, "standard_error": 0.071, "cells": 125, "mean_from_the_stack_with_no_layer": -0.607}, "r2SCAN": {"vacuum_step_hafnia_less_silica_eV": -1.828, "slab_gap_eV": 3.299, "highest_filled_state_shares": {"Si": 0.02, "O": 0.67, "Hf": 0.01, "Tl": 0.3, "Lu": 0.01}, "lowest_empty_state_shares": {"Si": 0.0, "O": 0.39, "Hf": 0.52, "Tl": 0.09, "Lu": 0.0}, "threshold_shift_V": -0.104, "largest_force_left_eV_per_angstrom": 0.184, "dopants": {"Lu": {"effective_coordination_number": 5.33, "oxygen_bond_angstrom": 2.195, "share_of_its_oxygens_on_Si": 0.45, "share_of_its_oxygens_on_Hf": 0.73}, "Tl": {"effective_coordination_number": 2.84, "oxygen_bond_angstrom": 2.541, "share_of_its_oxygens_on_Si": 0.47, "share_of_its_oxygens_on_Hf": 0.6}}, "Si_O_Si_bridges": 42, "oxygens_on_one_Si": 12, "O_O_bonds": 0}, "structure_from_the_learned_potentials": {"cell_angstrom": [10.5, 10.5, 29.0], "elements": "Si O O O O Si Si O O O Si O Si O O Si Si O Si Si O O O O O O O Si O O Si O O O O O O O Si O Si Si O O Si O Si O O O O Si O O O O Si O O O Si O O Si O O Si O O Si Si Si O Hf Hf O O O O O O O O Hf O Hf O O O O O Hf O Hf O Hf O O O O O Hf Hf O O Hf Hf O O O O O Hf Hf O O O O Hf Hf O O O O Hf Hf O O O O Hf Hf O O Hf Hf O Hf Hf O O O Hf O O O O O Tl Tl Tl Tl Lu O Tl Lu O Tl", "tags": "00000101101101110010101010110010110000110110010101101101111000011010010022122212111111222121212112212111221211122211112212211211122222211221221111111111111111", "positions_angstrom": [[2.89, 8.423, 5.734], [7.888, 6.806, 6.082], [8.286, 2.009, 7.06], [9.665, 8.575, 5.586], [4.387, 8.602, 5.158], [9.718, 3.615, 14.387], [6.776, 9.222, 8.615], [4.034, 3.45, 9.726], [10.108, 3.562, 12.81], [8.072, 8.752, 7.751], [9.446, 9.915, 12.433], [8.168, 8.977, 12.767], [1.938, 3.24, 6.801], [7.717, 0.192, 9.193], [10.141, 7.95, 17.25], [8.48, 5.368, 9.827], [1.843, 8.073, 8.275], [3.144, 2.26, 6.321], [7.833, 1.58, 13.728], [1.388, 6.0, 6.276], [6.0, 2.284, 10.59], [4.971, 0.527, 5.569], [2.416, 5.401, 10.236], [1.742, 9.541, 5.376], [7.633, 6.738, 10.159], [8.966, 5.626, 8.27], [0.306, 9.233, 12.964], [10.494, 9.601, 17.124], [0.643, 9.047, 7.734], [0.4, 2.81, 6.497], [9.162, 0.819, 9.74], [2.182, 4.626, 6.038], [3.25, 6.934, 12.182], [7.494, 4.345, 10.587], [7.006, 9.18, 5.324], [5.868, 2.868, 6.013], [1.496, 6.551, 7.807], [10.315, 5.756, 5.978], [3.217, 6.746, 10.577], [6.112, 8.739, 9.95], [8.16, 8.385, 6.157], [6.547, 3.484, 11.565], [7.332, 2.738, 12.725], [10.125, 0.452, 6.106], [8.85, 5.644, 6.647], [9.274, 2.266, 10.582], [0.329, 9.528, 6.196], [2.356, 7.973, 9.824], [4.987, 1.571, 8.072], [7.989, 3.972, 17.494], [4.767, 6.585, 10.022], [9.874, 1.693, 7.078], [9.71, 10.226, 10.812], [5.5, 4.499, 12.248], [2.157, 7.042, 5.298], [5.945, 7.434, 12.178], [6.147, 7.262, 10.616], [9.892, 4.892, 10.532], [9.159, 0.868, 13.138], [5.635, 9.435, 7.488], [4.702, 1.822, 6.48], [6.578, 3.609, 8.374], [3.113, 8.473, 7.351], [2.464, 3.85, 9.851], [0.279, 2.895, 15.393], [1.97, 3.516, 8.386], [10.271, 3.411, 11.186], [10.328, 1.296, 8.563], [8.047, 4.34, 6.183], [5.385, 2.726, 9.167], [7.188, 3.207, 6.905], [5.518, 9.542, 5.875], [3.597, 2.011, 22.014], [0.096, 0.54, 23.407], [3.74, 5.094, 19.751], [7.092, 2.01, 22.018], [5.342, 4.498, 23.784], [5.348, 6.939, 23.835], [1.683, 5.873, 19.471], [5.348, 9.747, 23.78], [8.871, 8.132, 20.226], [7.076, 9.396, 18.667], [5.789, 5.692, 19.526], [3.598, 9.472, 19.689], [8.86, 3.559, 20.218], [0.214, 0.699, 20.046], [0.094, 4.538, 21.827], [0.091, 7.262, 22.022], [0.102, 9.789, 21.823], [8.432, 2.601, 14.914], [1.849, 9.744, 23.778], [7.028, 7.489, 19.446], [3.594, 4.539, 21.828], [0.256, 4.272, 19.48], [0.094, 2.013, 22.021], [7.084, 3.871, 19.343], [1.916, 8.39, 20.229], [3.595, 7.259, 22.024], [8.842, 4.498, 23.782], [8.827, 0.722, 20.39], [7.099, 7.258, 22.015], [3.256, 10.2, 16.302], [6.959, 0.414, 19.867], [0.031, 4.28, 17.499], [1.849, 1.686, 23.83], [3.597, 0.54, 23.405], [3.61, 2.102, 19.13], [8.841, 6.942, 23.842], [6.679, 0.608, 14.185], [4.883, 0.596, 19.768], [6.967, 2.003, 18.723], [3.601, 9.784, 21.823], [7.095, 5.792, 23.411], [8.843, 3.128, 22.309], [5.104, 3.3, 20.179], [3.737, 8.998, 17.761], [9.436, 0.3, 16.786], [3.638, 3.999, 18.196], [7.094, 0.542, 23.409], [8.844, 8.378, 22.306], [7.309, 6.923, 17.606], [1.842, 4.494, 23.783], [8.849, 9.751, 23.774], [9.532, 5.945, 19.146], [4.717, 5.996, 13.317], [1.844, 8.375, 22.306], [0.229, 9.673, 18.761], [2.305, 0.624, 19.7], [3.649, 1.409, 17.232], [5.342, 1.691, 23.837], [5.344, 3.13, 22.309], [5.348, 8.376, 22.308], [1.838, 6.936, 23.836], [7.095, 9.788, 21.826], [0.09, 5.79, 23.412], [9.529, 2.52, 16.982], [2.038, 3.29, 20.181], [1.846, 3.128, 22.307], [3.592, 5.79, 23.414], [1.318, 9.816, 16.242], [8.843, 1.691, 23.836], [7.096, 4.536, 21.827], [0.18, 7.581, 19.375], [5.678, 7.14, 14.648], [0.047, 2.138, 18.688], [4.232, 9.718, 14.71], [3.858, 4.935, 14.691], [1.371, 3.142, 10.862], [7.343, 9.323, 16.393], [2.466, 9.871, 12.371], [5.204, 3.035, 15.713], [4.773, 6.606, 16.759], [9.028, 5.842, 16.945], [5.265, 8.318, 20.213], [1.79, 5.345, 15.804], [6.16, 9.028, 13.683], [9.358, 5.099, 14.904], [9.974, 6.913, 12.865]]}, "structure_after_r2SCAN": {"cell_angstrom": [10.5, 10.5, 29.0], "elements": "Si O O O O Si Si O O O Si O Si O O Si Si O Si Si O O O O O O O Si O O Si O O O O O O O Si O Si Si O O Si O Si O O O O Si O O O O Si O O O Si O O Si O O Si O O Si Si Si O Hf Hf O O O O O O O O Hf O Hf O O O O O Hf O Hf O Hf O O O O O Hf Hf O O Hf Hf O O O O O Hf Hf O O O O Hf Hf O O O O Hf Hf O O O O Hf Hf O O Hf Hf O Hf Hf O O O Hf O O O O O Tl Tl Tl Tl Lu O Tl Lu O Tl", "tags": "00000101101101110010101010110010110000110110010101101101111000011010010022122212111111222121212112212111221211122211112212211211122222211221221111111111111111", "positions_angstrom": [[2.89, 8.423, 5.734], [7.888, 6.806, 6.082], [8.286, 2.009, 7.06], [9.665, 8.575, 5.586], [4.387, 8.602, 5.158], [10.053, 3.375, 14.42], [6.776, 9.222, 8.615], [4.069, 3.464, 9.721], [10.276, 3.412, 12.801], [8.072, 8.752, 7.751], [9.728, 9.787, 12.337], [8.523, 8.77, 12.7], [1.938, 3.24, 6.801], [7.73, 0.16, 9.226], [10.999, 7.723, 17.278], [8.533, 5.274, 9.831], [1.843, 8.073, 8.275], [3.144, 2.26, 6.321], [8.105, 1.426, 13.722], [1.388, 6.0, 6.276], [6.01, 2.206, 10.555], [4.971, 0.527, 5.569], [2.42, 5.378, 10.247], [1.742, 9.541, 5.376], [7.644, 6.61, 10.172], [8.966, 5.626, 8.27], [0.632, 9.159, 12.801], [11.354, 9.343, 17.15], [0.643, 9.047, 7.734], [0.4, 2.81, 6.497], [9.208, 0.755, 9.737], [2.182, 4.626, 6.038], [3.354, 6.856, 12.19], [7.608, 4.189, 10.588], [7.006, 9.18, 5.324], [5.868, 2.868, 6.013], [1.496, 6.551, 7.807], [10.315, 5.756, 5.978], [3.256, 6.707, 10.58], [6.135, 8.667, 9.926], [8.16, 8.385, 6.157], [6.671, 3.312, 11.562], [7.376, 2.418, 12.67], [10.125, 0.452, 6.106], [8.85, 5.644, 6.647], [9.337, 2.169, 10.616], [0.329, 9.528, 6.196], [2.399, 7.938, 9.821], [4.987, 1.571, 8.072], [8.879, 3.863, 17.545], [4.801, 6.507, 10.018], [9.874, 1.693, 7.078], [9.832, 10.121, 10.712], [5.691, 4.376, 12.283], [2.157, 7.042, 5.298], [6.019, 7.416, 12.144], [6.184, 7.193, 10.581], [9.961, 4.796, 10.516], [9.411, 0.719, 13.076], [5.635, 9.435, 7.488], [4.702, 1.822, 6.48], [6.578, 3.609, 8.374], [3.113, 8.473, 7.351], [2.495, 3.83, 9.843], [0.545, 2.48, 15.34], [1.97, 3.516, 8.386], [10.357, 3.31, 11.182], [10.328, 1.296, 8.563], [8.047, 4.34, 6.183], [5.398, 2.719, 9.161], [7.188, 3.207, 6.905], [5.518, 9.542, 5.875], [4.761, 1.694, 21.948], [1.26, 0.224, 23.341], [4.832, 4.806, 19.677], [8.256, 1.694, 21.952], [6.506, 4.181, 23.718], [6.512, 6.623, 23.769], [2.836, 5.556, 19.358], [6.512, 9.431, 23.714], [10.006, 7.846, 20.177], [8.233, 9.124, 18.638], [6.909, 5.395, 19.562], [4.732, 9.173, 19.607], [10.008, 3.282, 20.156], [1.356, 0.42, 20.003], [1.258, 4.222, 21.761], [1.255, 6.945, 21.956], [1.266, 9.473, 21.757], [8.656, 2.542, 14.816], [3.013, 9.428, 23.712], [8.138, 7.228, 19.398], [4.758, 4.223, 21.762], [1.376, 3.97, 19.386], [1.258, 1.697, 21.955], [8.167, 3.615, 19.387], [3.068, 8.075, 20.164], [4.759, 6.943, 21.958], [10.006, 4.182, 23.716], [9.981, 0.429, 20.445], [8.263, 6.941, 21.95], [4.035, 9.932, 16.28], [8.148, 0.153, 19.789], [0.953, 3.925, 17.448], [3.013, 1.37, 23.764], [4.761, 0.224, 23.339], [4.727, 1.785, 19.061], [10.005, 6.626, 23.776], [7.093, 0.374, 14.345], [6.055, 0.293, 19.592], [8.416, 1.696, 18.563], [4.765, 9.468, 21.757], [8.259, 5.475, 23.345], [10.007, 2.812, 22.243], [6.312, 2.906, 20.114], [4.677, 8.698, 17.666], [10.238, -0.002, 16.91], [4.839, 3.672, 18.154], [8.258, 0.226, 23.344], [10.008, 8.061, 22.24], [8.254, 6.687, 17.554], [3.006, 4.178, 23.717], [10.013, 9.434, 23.709], [10.682, 5.666, 19.123], [4.917, 5.905, 13.262], [3.008, 8.059, 22.24], [1.351, 9.395, 18.726], [3.449, 0.322, 19.712], [4.57, 1.126, 17.175], [6.506, 1.375, 23.771], [6.508, 2.814, 22.243], [6.512, 8.06, 22.242], [3.002, 6.62, 23.77], [8.259, 9.471, 21.76], [1.254, 5.474, 23.346], [10.246, 2.206, 17.177], [3.196, 2.997, 20.105], [3.01, 2.812, 22.241], [4.756, 5.473, 23.348], [2.107, 9.585, 16.176], [10.007, 1.374, 23.77], [8.26, 4.219, 21.762], [1.294, 7.305, 19.333], [6.069, 6.864, 14.602], [1.131, 1.813, 18.64], [4.712, 9.467, 14.573], [4.04, 4.843, 14.62], [1.452, 3.06, 10.84], [8.274, 9.09, 16.281], [2.796, 9.91, 12.36], [5.645, 2.954, 15.524], [5.691, 6.318, 16.808], [9.991, 5.611, 16.947], [6.374, 8.021, 20.14], [2.385, 5.557, 15.866], [6.614, 8.797, 13.715], [10.002, 4.9, 14.939], [10.532, 6.76, 12.775]]}, "run_times": ["melt and quench of 2 cells with the learned potential PET-MAD, 64 runs (158 atoms): 1,978 to 5,809 s each on 4 vCPUs (AMD EPYC, Intel Xeon).", "r²SCAN relaxation, 126 runs (158 atoms): 113 to 1,008 s each on 16 vCPUs (AMD EPYC, Intel Xeon).", "HSE06 single point, 3 runs (158 atoms): 393 to 486 s each on 16 vCPUs (AMD EPYC)."]}